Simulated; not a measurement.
{"formula": "Y3Mg2Ir3Zn", "space_group": "Amm2", "property": "optical response and colour of a metal", "method": {"name": "r²SCAN", "program": "dft", "known_error": "In our tests on 21 metals, its reflectance near 633 nm missed the measured one by 4 percentage points in the median, but by 19 to 28 in copper, TiN and AuAl₂, and in an earlier test by 38 in VN."}, "notes": ["The spectrum is that of independent particles, without local fields or spin–orbit coupling. The free electrons' damping isn't calculated, but taken as 0.1 eV. The transitions between bands are smeared by 0.1 eV, and their lifetimes, which would smooth peaks and dips, are left out.", "A reflectance is a flat surface's at normal incidence, and the colour is that of its mirror reflection in daylight. They and ε are means over polarisations. The film is free-standing and has that mean ε, and the sunlight is AM1.5G. The sphere is far smaller than the wavelength, and a value for a range is a mean over photon energy.", "The lowest plasmon is taken as the first energy at which ε₁ rises through zero with an ε₂ under 2, or under 5 if that zero is sharp. The strongest peak of energy loss can lie far higher. Over 8 eV ε₁ often grazes zero, so the plasmon can be many eV wide, and another zero could have counted. Its energy hasn't been tested against measurement."], "values": {"unscreened_plasma_energy_of_free_electrons_eV": 3.33, "least_unscreened_plasma_energy_over_polarisations_eV": 3.11, "polarisation_of_plasmon_and_onset": "along a", "lowest_plasmon_eV": 13.72, "interband_onset_eV": null, "reflectance_percent": {"450 nm": 57, "550 nm": 56, "633 nm": 59, "650 nm": 59}, "permittivity_at_633_nm": {"ε1": -2.8, "ε2": 24}, "interband_ε2": {"0.5 eV": 36, "0.75 eV": 40, "1 eV": 36, "1.25 eV": 38, "1.5 eV": 34, "2 eV": 23, "3 eV": 14, "5 eV": 7.3}, "plasmonic_quality_−ε1/ε2_at_633_nm": 0.12, "colour_CIELAB": {"L*": 80, "a*": 2, "b*": 0, "C*": 2}, "sunlight_absorbed_by_an_opaque_piece_percent": 40, "daylight_through_a_10_nm_film_percent": 21, "width_of_hyperbolic_range_eV": 0.0, "absorption_of_a_small_sphere_in_water_um2_per_um3": {"400 to 700 nm": 14, "700 to 1350 nm": 4.1}, "mean_interband_ε2_from_800_to_2500_nm": 37}, "structure": {"cell": {"a": 4.028, "b": 12.443, "c": 7.146}, "sites": [["Y", "2a", 0, 0, 0], ["Y", "4d", 0, 0.2012, 0.372], ["Mg", "4e", 0.5, 0.1207, 0.7007], ["Ir", "2a", 0, 0, 0.5702], ["Ir", "4e", 0.5, 0.1662, 0.0796], ["Zn", "2b", 0.5, 0, 0.335]], "relaxed_in": "r²SCAN", "starting_structure": "a calculated one from the Open Quantum Materials Database"}, "ground_state": {"method": "r²SCAN", "program": "dft", "energy_above_hull_meV_per_atom": 10, "magnetic_order": "none"}, "notes_on_the_results": {"notes": ["The free electrons' plasma energy is 3.33 eV (3.5 along a, 3.3 along b and 3.1 along c). The plasmon is given for light polarised along a, where the crystal conducts best. That polarisation's ε₁ first rises through zero at 0.95 eV, but with an ε₂ of 30 that is too damped to count as a plasmon. The lowest zero that is sharp, or has little loss, is the plasmon at 13.72 eV.", "For light polarised along a, the ε₂ of the transitions between bands is already over 1 at 0.3 eV, the lowest energy that is looked at, so no onset is given. A clear window, in which it stays under 1 just above the plasmon, is looked for only where the plasmon lies under 5 eV.", "At 633 nm, depending on the polarisation, it reflects 60% along a, 56% along b and 61% along c, a contrast of 6 points by the unrounded values.", "The absorption of a small sphere of it in water has no strong, clear peak between 0.5 and 5 eV, but rises to 73 μm² per μm³ by 5 eV. The sphere's plasmon needs ε₁ near −3.5 and a small ε₂.", "From 1.37 eV to 1.95 eV, ε₁ is negative for one polarisation and positive for another, and that is the widest of several such stretches. But to count as hyperbolic it has to be larger in size than ε₂ in both, and no such range is 0.05 eV wide. Within that stretch it comes nearest at 1.48 eV, where ε is 6.2 + 31i along a, −7.3 + 35i along b and −5.6 + 39i along c."]}, "run_times": {"this_property": ["r²SCAN single point with independent-particle optics (9 atoms, 324 k-points, 142 bands, k·p interpolation between the k-points): 2.6 min on 4 vCPUs (AMD EPYC)."]}}